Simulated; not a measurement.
{"series": "the reactions of one O vacancy (at O254, a vacancy of O) in a stack of orthorhombic HfO₂(100) on amorphous SiO₂, by the reagent", "what_changes": "the reagent", "about": "These values are gathered from the members' own records, and the series may have further members that aren't given here. A pair of members is compared in the methods that have both. The methods disagree on it if two put it in opposite orders, each by more than any stated margin, and it's otherwise too close to tell if one is within that margin. Signs are counted likewise. A percentage is null where the mean size is within the margin. Agreement between methods doesn't show that they're right.", "quantities": [{"quantity": "the barrier from the start, in eV", "methods_and_checks": [{"for": ["H that leaves"], "about": "Plane-wave PAW DFT, with waves that fade out about a cutoff of 510 eV and end at 561, the one k-point (¼, ¼, ¼) and 0.01 eV of Gaussian smearing. A learned potential proposed each route, and r²SCAN and HSE06 each relaxed its ends and its elastic band, unless a member's note says otherwise. The other hybrids are single points on HSE06's path, and the other functionals on r²SCAN's. Each member has its own lowest route, so the partner atoms can differ, as well as what the series changes. A route has a start and an end. Each is this route's own local minimum, with the reactants or the products side by side, and their lowest form can lie well under it. Against 10 measured activation energies of H₂'s reaction with dangling bonds and of the H's loss, with zero-point terms, HSE06 was 0.35 eV off on average (16% of their size). That missed our marks, but beat predicting no change between like cases. The others' mean misses were: HISS 0.36 eV (17%), r²SCAN 0.39 eV (18%). At the Si and Ge of a channel, its barriers counted from H₂ in the gas were on average 0.33 eV too low (21%), and its energies to free an H atom 0.48 eV too high (18%). Some of the measured barriers count from H₂ dissolved in the oxide, which could move that first error by 0.1 eV (6%) either way. Those are all in Si, SiGe, SiC or SiO₂, and no other material's, passivant's or step's energy was checked."}, {"for": ["H₂", "H₂O"], "about": "Plane-wave PAW DFT, with waves that fade out about a cutoff of 510 eV and end at 561, the one k-point (¼, ¼, ¼) and 0.01 eV of Gaussian smearing. A learned potential proposed each route, and r²SCAN and HSE06 each relaxed its ends and its elastic band, unless a member's note says otherwise. The other hybrids are single points on HSE06's path, and the other functionals on r²SCAN's. Each member has its own lowest route, so the partner atoms can differ, as well as what the series changes. A route has a start and an end. Each is this route's own local minimum, with the reactants or the products side by side, and their lowest form can lie well under it. A site alone was relaxed once from the clean stack's structure, with no search for lower forms. Against 10 measured activation energies of H₂'s reaction with dangling bonds and of the H's loss, with zero-point terms, HSE06 was 0.35 eV off on average (16% of their size). That missed our marks, but beat predicting no change between like cases. The others' mean misses were: HISS 0.36 eV (17%), r²SCAN 0.39 eV (18%). At the Si and Ge of a channel, its barriers counted from H₂ in the gas were on average 0.33 eV too low (21%), and its energies to free an H atom 0.48 eV too high (18%). Some of the measured barriers count from H₂ dissolved in the oxide, which could move that first error by 0.1 eV (6%) either way. Those are all in Si, SiGe, SiC or SiO₂, and no other material's, passivant's or step's energy was checked."}], "members": [{"member": "H that leaves", "note": "The step is Si–H–Si → Si–Si + H on a nearby anion, in a cell of charge +1.", "HSE06": 1.61, "HISS": 1.86, "r²SCAN": 1.5}, {"member": "H₂", "note": "The step is Si–Si + H₂ → Si–H + H–Si. In HSE06 and r²SCAN an atom over 5 Å away moves by over 0.4 Å between the ends, so the energies may include a change in the stack itself. In r²SCAN another route's end, with the products placed otherwise, lies 0.10 eV under this one's, so the barrier from there is that much higher.", "HSE06": 2.41, "HISS": 2.55, "r²SCAN": 2.38, "r²SCAN+rVV10": 2.39, "RPBE": 2.5}, {"member": "H₂O", "note": "The step is Si–Si + H₂O → Si–OH + H–Si. In HSE06 and r²SCAN the step between the relaxed ends differs from its name, as Si169–H264 also forms.", "HSE06": 2.28, "HISS": 2.37, "r²SCAN": 2.18, "r²SCAN+rVV10": 2.2, "RPBE": 2.28}], "agreement": {"margin": 0.05, "all methods": {"on_each_member's_sign": {"agree": 3, "disagree": 0}, "on_each_pair's_order": {"agree": 3, "disagree": 0}}, "HISS against HSE06": {"on_each_member's_sign": {"agree": 3, "disagree": 0}, "on_each_pair's_order": {"agree": 3, "disagree": 0}, "mean_difference": 0.16, "mean_absolute_difference_as_percent_of_the_mean_size": 7.6, "mean_absolute_difference_in_changes_between_members_as_percent_of_their_mean_size": 20.0}, "r²SCAN against HSE06": {"on_each_member's_sign": {"agree": 3, "disagree": 0}, "on_each_pair's_order": {"agree": 3, "disagree": 0}, "mean_difference": -0.08, "mean_absolute_difference_as_percent_of_the_mean_size": 3.8, "mean_absolute_difference_in_changes_between_members_as_percent_of_their_mean_size": 10.0}, "r²SCAN+rVV10 against HSE06": {"on_each_member's_sign": {"agree": 2, "disagree": 0}, "on_each_pair's_order": {"agree": 1, "disagree": 0}, "mean_difference": -0.05, "mean_absolute_difference_as_percent_of_the_mean_size": 2.1, "mean_absolute_difference_in_changes_between_members_as_percent_of_their_mean_size": 46.2}, "RPBE against HSE06": {"on_each_member's_sign": {"agree": 2, "disagree": 0}, "on_each_pair's_order": {"agree": 1, "disagree": 0}, "mean_difference": 0.045, "mean_absolute_difference_as_percent_of_the_mean_size": 1.9, "mean_absolute_difference_in_changes_between_members_as_percent_of_their_mean_size": 69.2}}}, {"quantity": "the reverse barrier, in eV", "methods_and_checks": [{"for": ["H that leaves"], "about": "Plane-wave PAW DFT, with waves that fade out about a cutoff of 510 eV and end at 561, the one k-point (¼, ¼, ¼) and 0.01 eV of Gaussian smearing. A learned potential proposed each route, and r²SCAN and HSE06 each relaxed its ends and its elastic band, unless a member's note says otherwise. The other hybrids are single points on HSE06's path, and the other functionals on r²SCAN's. Each member has its own lowest route, so the partner atoms can differ, as well as what the series changes. A route has a start and an end. Each is this route's own local minimum, with the reactants or the products side by side, and their lowest form can lie well under it. Against 10 measured activation energies of H₂'s reaction with dangling bonds and of the H's loss, with zero-point terms, HSE06 was 0.35 eV off on average (16% of their size). That missed our marks, but beat predicting no change between like cases. The others' mean misses were: HISS 0.36 eV (17%), r²SCAN 0.39 eV (18%). At the Si and Ge of a channel, its barriers counted from H₂ in the gas were on average 0.33 eV too low (21%), and its energies to free an H atom 0.48 eV too high (18%). Some of the measured barriers count from H₂ dissolved in the oxide, which could move that first error by 0.1 eV (6%) either way. Those are all in Si, SiGe, SiC or SiO₂, and no other material's, passivant's or step's energy was checked."}, {"for": ["H₂", "H₂O"], "about": "Plane-wave PAW DFT, with waves that fade out about a cutoff of 510 eV and end at 561, the one k-point (¼, ¼, ¼) and 0.01 eV of Gaussian smearing. A learned potential proposed each route, and r²SCAN and HSE06 each relaxed its ends and its elastic band, unless a member's note says otherwise. The other hybrids are single points on HSE06's path, and the other functionals on r²SCAN's. Each member has its own lowest route, so the partner atoms can differ, as well as what the series changes. A route has a start and an end. Each is this route's own local minimum, with the reactants or the products side by side, and their lowest form can lie well under it. A site alone was relaxed once from the clean stack's structure, with no search for lower forms. Against 10 measured activation energies of H₂'s reaction with dangling bonds and of the H's loss, with zero-point terms, HSE06 was 0.35 eV off on average (16% of their size). That missed our marks, but beat predicting no change between like cases. The others' mean misses were: HISS 0.36 eV (17%), r²SCAN 0.39 eV (18%). At the Si and Ge of a channel, its barriers counted from H₂ in the gas were on average 0.33 eV too low (21%), and its energies to free an H atom 0.48 eV too high (18%). Some of the measured barriers count from H₂ dissolved in the oxide, which could move that first error by 0.1 eV (6%) either way. Those are all in Si, SiGe, SiC or SiO₂, and no other material's, passivant's or step's energy was checked."}], "members": [{"member": "H that leaves", "note": "The step is Si–H–Si → Si–Si + H on a nearby anion, in a cell of charge +1.", "HSE06": 3.54, "HISS": 3.82, "r²SCAN": 3.32}, {"member": "H₂", "note": "The step is Si–Si + H₂ → Si–H + H–Si. In HSE06 and r²SCAN an atom over 5 Å away moves by over 0.4 Å between the ends, so the energies may include a change in the stack itself. In r²SCAN another route's end, with the products placed otherwise, lies 0.10 eV under this one's, so the barrier from there is that much higher.", "HSE06": 2.05, "HISS": 2.26, "r²SCAN": 1.97, "r²SCAN+rVV10": 1.95, "RPBE": 1.78}, {"member": "H₂O", "note": "The step is Si–Si + H₂O → Si–OH + H–Si. In HSE06 and r²SCAN the step between the relaxed ends differs from its name, as Si169–H264 also forms.", "HSE06": 1.8, "HISS": 1.97, "r²SCAN": 1.71, "r²SCAN+rVV10": 1.69, "RPBE": 1.36}], "agreement": {"margin": 0.05, "all methods": {"on_each_member's_sign": {"agree": 3, "disagree": 0}, "on_each_pair's_order": {"agree": 3, "disagree": 0}}, "HISS against HSE06": {"on_each_member's_sign": {"agree": 3, "disagree": 0}, "on_each_pair's_order": {"agree": 3, "disagree": 0}, "mean_difference": 0.22, "mean_absolute_difference_as_percent_of_the_mean_size": 8.9, "mean_absolute_difference_in_changes_between_members_as_percent_of_their_mean_size": 6.3}, "r²SCAN against HSE06": {"on_each_member's_sign": {"agree": 3, "disagree": 0}, "on_each_pair's_order": {"agree": 3, "disagree": 0}, "mean_difference": -0.13, "mean_absolute_difference_as_percent_of_the_mean_size": 5.3, "mean_absolute_difference_in_changes_between_members_as_percent_of_their_mean_size": 8.0}, "r²SCAN+rVV10 against HSE06": {"on_each_member's_sign": {"agree": 2, "disagree": 0}, "on_each_pair's_order": {"agree": 1, "disagree": 0}, "mean_difference": -0.105, "mean_absolute_difference_as_percent_of_the_mean_size": 5.5, "mean_absolute_difference_in_changes_between_members_as_percent_of_their_mean_size": 4.0}, "RPBE against HSE06": {"on_each_member's_sign": {"agree": 2, "disagree": 0}, "on_each_pair's_order": {"agree": 1, "disagree": 0}, "mean_difference": -0.355, "mean_absolute_difference_as_percent_of_the_mean_size": 18.4, "mean_absolute_difference_in_changes_between_members_as_percent_of_their_mean_size": 68.0}}}, {"quantity": "the reaction energy, in eV", "methods_and_checks": [{"for": ["H that leaves"], "about": "Plane-wave PAW DFT, with waves that fade out about a cutoff of 510 eV and end at 561, the one k-point (¼, ¼, ¼) and 0.01 eV of Gaussian smearing. A learned potential proposed each route, and r²SCAN and HSE06 each relaxed its ends and its elastic band, unless a member's note says otherwise. The other hybrids are single points on HSE06's path, and the other functionals on r²SCAN's. Each member has its own lowest route, so the partner atoms can differ, as well as what the series changes. A route has a start and an end. Each is this route's own local minimum, with the reactants or the products side by side, and their lowest form can lie well under it. Against 10 measured activation energies of H₂'s reaction with dangling bonds and of the H's loss, with zero-point terms, HSE06 was 0.35 eV off on average (16% of their size). That missed our marks, but beat predicting no change between like cases. The others' mean misses were: HISS 0.36 eV (17%), r²SCAN 0.39 eV (18%). At the Si and Ge of a channel, its barriers counted from H₂ in the gas were on average 0.33 eV too low (21%), and its energies to free an H atom 0.48 eV too high (18%). Some of the measured barriers count from H₂ dissolved in the oxide, which could move that first error by 0.1 eV (6%) either way. Those are all in Si, SiGe, SiC or SiO₂, and no other material's, passivant's or step's energy was checked."}, {"for": ["H₂", "H₂O"], "about": "Plane-wave PAW DFT, with waves that fade out about a cutoff of 510 eV and end at 561, the one k-point (¼, ¼, ¼) and 0.01 eV of Gaussian smearing. A learned potential proposed each route, and r²SCAN and HSE06 each relaxed its ends and its elastic band, unless a member's note says otherwise. The other hybrids are single points on HSE06's path, and the other functionals on r²SCAN's. Each member has its own lowest route, so the partner atoms can differ, as well as what the series changes. A route has a start and an end. Each is this route's own local minimum, with the reactants or the products side by side, and their lowest form can lie well under it. A site alone was relaxed once from the clean stack's structure, with no search for lower forms. Against 10 measured activation energies of H₂'s reaction with dangling bonds and of the H's loss, with zero-point terms, HSE06 was 0.35 eV off on average (16% of their size). That missed our marks, but beat predicting no change between like cases. The others' mean misses were: HISS 0.36 eV (17%), r²SCAN 0.39 eV (18%). At the Si and Ge of a channel, its barriers counted from H₂ in the gas were on average 0.33 eV too low (21%), and its energies to free an H atom 0.48 eV too high (18%). Some of the measured barriers count from H₂ dissolved in the oxide, which could move that first error by 0.1 eV (6%) either way. Those are all in Si, SiGe, SiC or SiO₂, and no other material's, passivant's or step's energy was checked."}], "members": [{"member": "H that leaves", "note": "The step is Si–H–Si → Si–Si + H on a nearby anion, in a cell of charge +1.", "HSE06": -1.94, "HISS": -1.96, "r²SCAN": -1.81}, {"member": "H₂", "note": "The step is Si–Si + H₂ → Si–H + H–Si. In HSE06 and r²SCAN an atom over 5 Å away moves by over 0.4 Å between the ends, so the energies may include a change in the stack itself. In r²SCAN another route's end, with the products placed otherwise, lies 0.10 eV under this one's, so the barrier from there is that much higher.", "HSE06": 0.37, "HISS": 0.29, "r²SCAN": 0.42, "r²SCAN+rVV10": 0.44, "RPBE": 0.72}, {"member": "H₂O", "note": "The step is Si–Si + H₂O → Si–OH + H–Si. In HSE06 and r²SCAN the step between the relaxed ends differs from its name, as Si169–H264 also forms.", "HSE06": 0.49, "HISS": 0.41, "r²SCAN": 0.47, "r²SCAN+rVV10": 0.51, "RPBE": 0.92}], "agreement": {"margin": 0.05, "all methods": {"on_each_member's_sign": {"agree": 3, "disagree": 0}, "on_each_pair's_order": {"agree": 2, "disagree": 0, "too_close_to_tell": 1}}, "HISS against HSE06": {"on_each_member's_sign": {"agree": 3, "disagree": 0}, "on_each_pair's_order": {"agree": 3, "disagree": 0}, "mean_difference": -0.06, "mean_absolute_difference_as_percent_of_the_mean_size": 6.4, "mean_absolute_difference_in_changes_between_members_as_percent_of_their_mean_size": 2.5}, "r²SCAN against HSE06": {"on_each_member's_sign": {"agree": 3, "disagree": 0}, "on_each_pair's_order": {"agree": 2, "disagree": 0, "too_close_to_tell": 1}, "mean_difference": 0.0533, "mean_absolute_difference_as_percent_of_the_mean_size": 7.1, "mean_absolute_difference_in_changes_between_members_as_percent_of_their_mean_size": 6.2}, "r²SCAN+rVV10 against HSE06": {"on_each_member's_sign": {"agree": 2, "disagree": 0}, "on_each_pair's_order": {"agree": 1, "disagree": 0}, "mean_difference": 0.045, "mean_absolute_difference_as_percent_of_the_mean_size": 10.5, "mean_absolute_difference_in_changes_between_members_as_percent_of_their_mean_size": 41.7}, "RPBE against HSE06": {"on_each_member's_sign": {"agree": 2, "disagree": 0}, "on_each_pair's_order": {"agree": 1, "disagree": 0}, "mean_difference": 0.39, "mean_absolute_difference_as_percent_of_the_mean_size": 90.7, "mean_absolute_difference_in_changes_between_members_as_percent_of_their_mean_size": 66.7}}}, {"quantity": "the top's height over the separated reactants, with the site neutral, any molecule in the gas and any carrier at the band edge of orthorhombic HfO₂, in eV", "methods_and_checks": ["Plane-wave PAW DFT, with waves that fade out about a cutoff of 510 eV and end at 561, the one k-point (¼, ¼, ¼) and 0.01 eV of Gaussian smearing. A learned potential proposed each route, and r²SCAN and HSE06 each relaxed its ends and its elastic band, unless a member's note says otherwise. The other hybrids are single points on HSE06's path, and the other functionals on r²SCAN's. Each member has its own lowest route, so the partner atoms can differ, as well as what the series changes. A route has a start and an end. Each is this route's own local minimum, with the reactants or the products side by side, and their lowest form can lie well under it. A site alone was relaxed once from the clean stack's structure, with no search for lower forms. Against 10 measured activation energies of H₂'s reaction with dangling bonds and of the H's loss, with zero-point terms, HSE06 was 0.35 eV off on average (16% of their size). That missed our marks, but beat predicting no change between like cases. The others' mean misses were: HISS 0.36 eV (17%), r²SCAN 0.39 eV (18%). At the Si and Ge of a channel, its barriers counted from H₂ in the gas were on average 0.33 eV too low (21%), and its energies to free an H atom 0.48 eV too high (18%). Some of the measured barriers count from H₂ dissolved in the oxide, which could move that first error by 0.1 eV (6%) either way. Those are all in Si, SiGe, SiC or SiO₂, and no other material's, passivant's or step's energy was checked."], "members": [{"member": "H₂", "note": "The step is Si–Si + H₂ → Si–H + H–Si. In HSE06 and r²SCAN an atom over 5 Å away moves by over 0.4 Å between the ends, so the energies may include a change in the stack itself. In r²SCAN another route's end, with the products placed otherwise, lies 0.10 eV under this one's, so the barrier from there is that much higher.", "HSE06": 2.64, "HISS": 2.73, "r²SCAN": 2.53, "r²SCAN+rVV10": 2.41, "RPBE": 3.0}, {"member": "H₂O", "note": "The step is Si–Si + H₂O → Si–OH + H–Si. In HSE06 and r²SCAN the step between the relaxed ends differs from its name, as Si169–H264 also forms.", "HSE06": 1.79, "HISS": 1.75, "r²SCAN": 1.4, "r²SCAN+rVV10": 1.16, "RPBE": 2.31}], "agreement": {"margin": 0.05, "all methods": {"on_each_member's_sign": {"agree": 2, "disagree": 0}, "on_each_pair's_order": {"agree": 1, "disagree": 0}}, "HISS against HSE06": {"on_each_member's_sign": {"agree": 2, "disagree": 0}, "on_each_pair's_order": {"agree": 1, "disagree": 0}, "mean_difference": 0.025, "mean_absolute_difference_as_percent_of_the_mean_size": 2.9, "mean_absolute_difference_in_changes_between_members_as_percent_of_their_mean_size": 15.3}, "r²SCAN against HSE06": {"on_each_member's_sign": {"agree": 2, "disagree": 0}, "on_each_pair's_order": {"agree": 1, "disagree": 0}, "mean_difference": -0.25, "mean_absolute_difference_as_percent_of_the_mean_size": 11.3, "mean_absolute_difference_in_changes_between_members_as_percent_of_their_mean_size": 32.9}, "r²SCAN+rVV10 against HSE06": {"on_each_member's_sign": {"agree": 2, "disagree": 0}, "on_each_pair's_order": {"agree": 1, "disagree": 0}, "mean_difference": -0.43, "mean_absolute_difference_as_percent_of_the_mean_size": 19.4, "mean_absolute_difference_in_changes_between_members_as_percent_of_their_mean_size": 47.1}, "RPBE against HSE06": {"on_each_member's_sign": {"agree": 2, "disagree": 0}, "on_each_pair's_order": {"agree": 1, "disagree": 0}, "mean_difference": 0.44, "mean_absolute_difference_as_percent_of_the_mean_size": 19.9, "mean_absolute_difference_in_changes_between_members_as_percent_of_their_mean_size": 18.8}}}]}